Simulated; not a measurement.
{"formula": "RbAgUS3", "space_group": "Cmcm", "property": "a calculation that gave no result", "of": {"calculation": "the dielectric response"}, "method": {"name": "the dielectric response, for the crystal as relaxed in r²SCAN+rVV10", "program": "dft"}, "notes": ["Perturbation theory here doesn't take r²SCAN+rVV10 with spin. So this calculation moves atoms for the vibrations and the Born charges, and takes the electronic permittivity from HSE06, or failing that from PBEsol. It also repeats the whole in PBEsol, for comparison.", "The remaining notes are on the crystal's structure and ground state.", "A partly filled 5f shell has several states in r²SCAN, and a calculation can end in one that is up to 0.1 eV per atom above the lowest, with another gap and another ranking of the magnetic orders.", "The ground state's moments on uranium are the spins alone, without the orbital moments that spin–orbit coupling brings. The real moments on uranium, and their order, may be quite different, or they may vanish.", "r²SCAN puts the filled 5f levels of uranium too high and the empty ones too low, so the real gap may be much wider than r²SCAN's.", "r²SCAN+rVV10 can choose the wrong magnetic order, or give one to a crystal that really has none."], "caution": "The crystal's structure or ground state is in some doubt; see the notes after the results.", "structure": {"cell": {"a": 4.108, "b": 14.315, "c": 10.503}, "sites": [["Rb", "4c", 0, 0.2587, 0.25], ["Ag", "4c", 0, 0.5461, 0.25], ["U", "4a", 0, 0, 0], ["S", "4c", 0, 0.9408, 0.25], ["S", "8f", 0, 0.376, 0.5401]], "relaxed_in": "r²SCAN+rVV10", "starting_structure": "a measured one from the Crystallography Open Database"}, "ground_state": {"method": "r²SCAN+rVV10", "program": "dft", "energy_above_hull_meV_per_atom": 0, "magnetic_order": "antiferromagnetic"}, "notes_on_the_results": {"notes": ["The electrons did not reach self-consistency.", "The remaining notes are on the crystal's structure and ground state.", "In its magnetic order, a distortion shifts atoms by up to 0.01 Å, which is averaged out in the structure that is given."]}, "run_times": {"this_calculation": ["r²SCAN+rVV10 finite-difference Γ-point phonons with their ground state, with its SCF unconverged (12 atoms, 144 k-points, spin-polarised): 7.2 min on 16 vCPUs (AMD EPYC).", "r²SCAN+rVV10 single point with Berry-phase polarisation, with its SCF unconverged, 2 runs (12 atoms, 324 k-points, spin-polarised): 6.2 to 8.4 min each on 16 vCPUs.", "Together these used 5.8 vCPU-hours."]}}